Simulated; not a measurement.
{"formula": "PtCrHfO6", "space_group": "P4_2nm", "property": "orbital make-up of the electronic states", "method": {"name": "r²SCAN, with Löwdin's projections of the states", "program": "our DFT code", "known_error": "In our tests on 61 crystals, our DFT code and VASP agreed within 0.05 eV on a centre and 1 point on a share nine times in ten, but another choice of orbitals often changes a share by 10 to 60% of itself, and typically moves a centre by 0.1 eV, or by 0.3 for an early metal's d and 0.7 for a metal's p."}, "notes": ["Our DFT code projects the states on free atoms' orbitals, made orthogonal by Löwdin's method, and our own script averages over energy, so counts and shares are approximate.", "A shell's centre is the mean energy of the middle 80% of its filled states, over all its element's atoms, and its marks are the means around their 10% and 90% points. Its count includes its share of the bonds, so a formally empty shell has one too.", "What a shell has below the lowest energy that is counted, as in the 2s bands of N, O and F, is left out, so its count can be short.", "Energies are from the valence-band top, and states are counted down to −12 eV. A shell may have gaps between its marks, so its centre is a mean and needn't be a level. Weight in a distant band can pull a mark far out, and the centre too.", "The shares of the highest filled and the lowest empty state are means over any states that are degenerate with them. Those within 0.3 eV can differ, since a flatter band nearby can outweigh that state.", "The rest of the states lies in shells that aren't named, such as most elements' outer s, or in no orbital, as between the atoms. Most metals' empty p shells aren't projected on, so their neighbours' counts and shares take in part of that weight.", "These states are calculated without spin–orbit coupling, which would split Hf 5d and Pt 5d.", "The remaining notes are on the crystal's structure and ground state.", "r²SCAN can choose the wrong magnetic order, or give one to a crystal that really has none."], "caution": "The crystal's structure or ground state is in some doubt; see the notes after the results.", "values": {"filled_shells": {"Pt 5d": {"electrons_per_atom": 7.5, "centre_eV": -4.29, "lower_mark_eV": -7.0, "upper_mark_eV": -0.9}, "Cr 3d": {"electrons_per_atom": 4.0, "centre_eV": -3.16, "lower_mark_eV": -6.4, "upper_mark_eV": -0.6}, "Hf 5d": {"electrons_per_atom": 1.6, "centre_eV": -4.59, "lower_mark_eV": -7.0, "upper_mark_eV": -1.7}, "O 2p": {"electrons_per_atom": 4.9, "centre_eV": -3.88, "lower_mark_eV": -6.7, "upper_mark_eV": -1.3}}, "shares_within_0.3_eV_of_the_valence_band_top_percent": {"O 2p": 48, "Cr 3d": 30, "Pt 5d": 17, "Hf 5d": 3, "the rest": 3}, "shares_within_0.3_eV_of_the_conduction_band_bottom_percent": {"Cr 3d": 48, "O 2p": 39, "Pt 5d": 7, "Hf 5d": 2, "the rest": 3}, "shares_of_the_highest_filled_state_percent": {"O 2p": 55, "Cr 3d": 27, "Pt 5d": 15, "the rest": 2}, "shares_of_the_lowest_empty_state_percent": {"Cr 3d": 51, "O 2p": 28, "Hf 5d": 9, "Pt 5d": 9, "the rest": 3}, "other_spins_edge_below_the_valence_band_top_eV": 0.36, "other_spins_edge_above_the_conduction_band_bottom_eV": 0.94, "top_and_bottom_have_opposite_spins": false}, "structure": {"cell": {"a": 4.626, "c": 9.236}, "sites": [["Pt", "2a", 0, 0, 0], ["Cr", "2a", 0, 0, 0.3372], ["Hf", "2a", 0, 0, 0.6685], ["O", "4c", 0.1847, 0.1847, 0.173], ["O", "4c", 0.1955, 0.1955, 0.4951], ["O", "4c", 0.2086, 0.2086, 0.8366]], "relaxed_in": "r²SCAN", "starting_structure": "a calculated one from the Alexandria database"}, "ground_state": {"method": "r²SCAN", "program": "our DFT code", "energy_above_hull_meV_per_atom": 82, "magnetic_order": "ferromagnetic"}, "notes_on_the_results": {"notes": ["The remaining notes are on the crystal's structure and ground state.", "Without a U, the gap in r²SCAN of a compound with moments on an open d shell can be several times too narrow."]}, "run_times": {"this_property": ["Our DFT code, r²SCAN single point with density of states (18 atoms, 196 k-points, 864-point k-mesh for the density of states, spin-polarised): 83 s on 16 vCPUs (AMD EPYC)."]}}